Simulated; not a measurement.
{"formula": "CeAm2TaO6", "space_group": "P2_1/c", "property": "magnetic ordering temperature, exchange couplings and magnons", "method": {"name": "r²SCAN+U (U = 1 eV on Ce) fit to collinear orders' energies, with a classical Monte Carlo", "program": "The DFT code and UppASD 6.0.2", "known_error": "Our tests had too few crystals with such spins to give its error."}, "notes": ["These values belong to the calculated collinear order, which may well not be the real one, and another order would have others.", "Because of the f moments of Am and Ce, none of the figures below is given as a value.", "The couplings are from the energies of collinear orders, with the relaxed crystal held. 24 runs were made, in cells of up to 40 atoms. The k-meshes have 32 to 72 points.", "The Curie–Weiss temperature is much rougher than an ordering temperature, and can have the wrong sign where couplings compete.", "With a U the couplings and magnons may still be too strong. Classical spins order too low, which can hide that in the temperature.", "The remaining notes are on the crystal's structure and ground state.", "One compound that might be among its lowest competing phases, Ce₅Am₁₁O₂₄ (structure by analogy, space group P1, with 40 atoms in its primitive cell), went uncalculated, so the energy above the hull may be too low.", "Nearly all the compounds of Am from which the hull is built are copies of like elements' compounds, so a missing competing phase is likelier than usual.", "A partly filled 5f shell has several states in r²SCAN, and a calculation can end in one that is up to 0.1 eV per atom above the lowest, with another gap and another ranking of the magnetic orders. In our tests against measurement, r²SCAN bound trivalent americium too weakly, by about 0.8 eV for each Am atom, and tetravalent by 0.4. So it can make americium divalent where it really isn't.", "The ground state's moments on americium are the spins alone, without the orbital moments that spin–orbit coupling brings. In trivalent americium, the usual kind, the orbital moment cancels the spin, so americium may really have no moment.", "r²SCAN puts the filled 5f levels of americium too high and the empty ones too low, so the real gap may be much wider than r²SCAN's, as it was by 1.5 to 2 eV in our tests of three dioxides.", "The ground state's two gaps alone don't show whether spin–orbit coupling has inverted the bands.", "With spin–orbit coupling a gap in r²SCAN+U is usually too narrow, unless the bands are inverted, so it needn't be nearer the real one than the gap without.", "r²SCAN+U can choose the wrong magnetic order, or give one to a crystal that really has none."], "caution": "Some of these results are doubtful; see the notes after them.", "values": {"neel_temperature_K": null}, "structure": {"cell": {"a": 5.844, "b": 6.027, "c": 10.157, "beta": 124.52}, "sites": [["Ce", "2a", 0, 0, 0], ["Am", "4e", 0.2694, 0.0521, 0.7499], ["Ta", "2d", 0.5, 0, 0.5], ["O", "4e", 0.1617, 0.0399, 0.2757], ["O", "4e", 0.2845, 0.6855, 0.0573], ["O", "4e", 0.3891, 0.227, 0.0659]], "relaxed_in": "r²SCAN+U (U = 1 eV on Ce)", "starting_structure": "a guess, made by putting other elements into another crystal's structure, with its cell estimated from like compounds, by learned potentials and a fit to DFT's volumes"}, "ground_state": {"method": "r²SCAN+U", "program": "dft", "energy_above_hull_meV_per_atom": 22, "magnetic_order": "antiferromagnetic", "kind_of_order_is_decided_in_this_method": false}, "notes_on_the_results": {"notes": ["They are fitted to E = −Σ J e·e over pairs of unit vectors, so a positive J favours parallel spins. There are 16 couplings, out to 6.0 Å, which take in those of longer bonds. Of the couplings, 6 are too small to tell from none, and taken as none. The fit misses the energies by 0.27 meV per spin, where those energies span 22 meV per spin. So large a misfit could hide weak couplings that matter, so the results are rough. The spins are Ce 1.0 and Am 7.0 μB, by the orders' net moments. Spin–orbit coupling is left out, and the functional describes the f moments of Am and Ce badly, so what follows may be far from the truth.", "The chief couplings in meV, each with the first atom's number of such neighbours and how their spins lie: Ce–Am +5.40 (2 at 3.42 Å, half opposed), +3.63 (2 at 3.53 Å, half opposed), +2.65 (2 at 3.68 Å, half opposed), +1.91 (2 at 3.93 Å, half opposed); Am–Am −2.71 (2 at 4.04 Å, opposed), −5.87 (1 at 4.24 Å, opposed), −3.59 (1 at 4.24 Å, opposed), −2.22 (2 at 4.36 Å, opposed), +0.51 (2 at 5.61 Å, parallel), +0.43 (2 at 5.84 Å, parallel).", "All of one atom's couplings add up to: Ce 0.00, Am +21.2 meV. In such a sum each counts as positive where it favours this order. In the model, parallel spins lie 3.8 meV per spin above this order, with the structure held.", "Cooled in UppASD, the model ends in a spiral or canted state, 1.6 meV per spin below this order. That gain is 18.6% of the cooled state's energy. In that state the Ce–Am pairs at 3.42 Å that are opposed in this order have a mean cosine of +0.47, and the Ce–Am pairs at 3.53 Å that are opposed in this order have a mean cosine of +0.22.", "In a classical Monte Carlo (UppASD) the cooled state orders at 51 K, against 82 K in mean field. That state isn't the collinear order that was calculated. The Curie–Weiss temperature is −52 K for these classical spins.", "With the same couplings, quantum spins that all had one S would have mean-field and Curie–Weiss temperatures (S + 1)/S times as large as these classical ones. But the model's moments differ in size, and if the real spins do too, no such factor holds.", "The remaining notes are on the crystal's structure and ground state.", "The magnetic order is undecided, since the lowest states are too close to rank with confidence."]}, "run_times": {"this_property": ["r²SCAN+U single point, 24 runs (spin-polarised): from 62 s to 4.5 min (both of those: 40 atoms, 32 k-points) on 16 vCPUs, summing to 54 min.", "UppASD, classical Heisenberg Monte Carlo temperature scan with the model's ground state (6 spins and 36 couplings per cell, supercells of some thousands of spins): 26 s on 16 vCPUs (AMD EPYC).", "Together these used 14 vCPU-hours."]}}